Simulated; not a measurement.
{"formula": "RbTbSe2", "space_group": "R-3m", "property": "relaxed structure and ground state", "method": {"name": "vdW-DF2", "program": "VASP 6.6.1", "in_general": "The crystal is relaxed with density functional theory in VASP, a plane-wave PAW code, using vdW-DF2, a nonlocal van der Waals functional, with spin. DFT starts from a learned potential's guess (PET-MAD or PET-OMat) where that lies near the starting structure, and from the starting structure too where the guess goes far. A few collinear magnetic orders are tried wherever a moment survives, and the relaxation keeps the starting symmetry unless such an order lowers it. All this is at 0 K, for perfectly ordered crystals, without zero-point energy, spin–orbit coupling or a Hubbard U. VASP gives the energies, forces and stresses, and our own optimiser moves the atoms and the cell, with the stress corrected for the finite cutoff.", "caveats": ["Holding 4f in the core can leave false steps in formation energy against La and Lu, which keep it in the valence. We haven't measured them in vdW-DF2. A frozen 4f shell overstates the lanthanides' contraction. In our r²SCAN tests against measured cells, insulators' volumes were typically 2% too large with Pr or Nd and 1 to 2% too small with Dy to Tm, against 0.5% too large with Y, La or Lu.", "Our PAW files hold the 4f electrons of Tb in the core, as those of a trivalent ion, so its 4f moments and levels are left out unless a method treats that shell by name."]}, "notes": ["Tb is calculated as trivalent, with its 4f electrons held in the core, so their moment and levels are left out.", "Holding 4f in the core can leave false steps in formation energy against La and Lu, which keep it in the valence. We haven't measured them in vdW-DF2. A frozen 4f shell overstates the lanthanides' contraction. In our r²SCAN tests against measured cells, insulators' volumes were typically 2% too large with Pr or Nd and 1 to 2% too small with Dy to Tm, against 0.5% too large with Y, La or Lu."], "values": {"volume_Å3_per_atom": 33.06, "density_g_per_cm3": 5.05, "formation_energy_eV_per_atom": -1.844, "band_gap_eV": 1.97, "least_direct_gap_eV": 2.52, "magnetic_order_without_4f_moments": "none"}, "structure": {"cell": {"a": 4.351, "c": 24.196}, "sites": [["Rb", "3a", 0, 0, 0], ["Tb", "3b", 0, 0, 0.5], ["Se", "6c", 0, 0, 0.2328]], "relaxed_in": "vdW-DF2", "starting_structure": "a measured one from the Crystallography Open Database", "before_relaxation": {"space_group": "R-3m", "cell": {"a": 4.22, "c": 23.631}, "sites": [["Rb", "3a", 0, 0, 0], ["Tb", "3b", 0, 0, 0.5], ["Se", "6c", 0, 0, 0.2327]]}}, "measured": ["Measured at 153 K: a = 4.220 Å and c = 23.631 Å (Deng et al., Inorganic Chemistry, 2002; COD 4318775). The relaxed volume is 8.8% larger. In the measured cell, the relaxed fractional coordinates put every atom within 0.01 Å of its measured place."], "notes_on_the_results": {"notes": ["Relaxed RbTbSe₂: space group R-3m, 4 atoms in the primitive cell, 33.06 Å³ per atom, 5.05 g/cm³", "Neighbours: Rb has 6 Se at 3.50 Å [RbSe₆ octahedron, angles 77 to 103°]. Tb has 6 Se at 2.98 Å [TbSe₆ octahedron, angles 86 to 94°]. Se has 3 Tb at 2.98 Å and 3 Rb at 3.50 Å.", "Formation energy: −1.844 eV per atom, from bcc Rb (space group Im-3m), hcp Tb (space group P6_3/mmc) and trigonal Se (space group P3_121).", "Magnetism: no moments survive from a start with parallel spins. Tb's 4f moment is left out, since its 4f electrons are held in the core.", "Band gap (vdW-DF2): 1.97 eV, indirect, from Γ to the zone-boundary point k = (0, 0.5, 1). The least direct gap is 2.52 eV, at Γ. Here k is in the reciprocal axes of the conventional cell."]}, "run_times": {"this_calculation": ["VASP, vdW-DF2 single point, 2 runs (4 atoms): 28 s (196 k-points) and 31 s (49 k-points, spin-polarised, light settings) on 16 vCPUs.", "The learned potential PET-OMat, finite-difference Hessian to precondition DFT's relaxation (4 atoms): 10 s on 4 vCPUs (Intel Xeon).", "VASP, vdW-DF2 relaxation (4 atoms, 49 k-points, 3 steps): 46 s on 16 vCPUs (Intel Xeon).", "VASP, vdW-DF2 single point with band energies (4 atoms, 81 k-points, bands at 59 k-points): 29 s on 16 vCPUs (Intel Xeon).", "Together these used 36 vCPU-minutes."]}}